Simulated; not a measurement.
{"material": "amorphous SiO₂/largely crystalline HfO₂ with an oxide layer of 50% Dy and 50% Mg", "family": "dipole layers between amorphous silica and largely crystalline hafnia", "design": {"dopant": "Mg", "codopant": "Dy", "share": 50}, "added_cations_1e14_per_cm2": {"Dy": 3.63, "Mg": 3.63}, "method": "Learned potentials made this structure. NEP89 quenched the two films, and PET-MAD relaxed them, and then, with every mass set to 25 u, melted the middle of the stack at 5000 K, held it at 3200 K for 4.5 ps, cooled it to 1400 K in 9 ps and then to 100 K, and relaxed it. r²SCAN in our DFT code at 500 eV (PAW, Γ point, dipole correction) then relaxed it for up to 12 steps, towards 0.12 eV/Å. Atoms tagged 0 stayed where the potentials put them, and those tagged 2 moved as one body. The undoped stacks' and crystalline oxides' values were calculated beforehand in our DFT code, with the same PAW files. A threshold shift is the vacuum step of a blank, which is the same stack with a layer of HfO₂, less this stack's. The learned potential is poor for open 4f shells, so it melted Y in place of Dy, and only the DFT relaxation tells the two apart. There Dy is trivalent, with its 4f electrons held in the core, so their levels are left out of the gap.", "check_against_measurements": "This method missed its check: for six elements, differences between mean shifts were 0.32 V off, where 0.25 was allowed and predicting no change gives 0.44. That supports a large change's direction, and not its size. The other quantities are unchecked. Measured with Dy alone, in other stacks: about −0.25 V from a 1 nm cap, of which an unknown share reached the interface (Van Elshocht et al., Journal of Vacuum Science and Technology B 27, 209, 2009).", "limits": "There is no silicon channel, gate metal or fixed charge, and the layer was put at the interface by hand. The potentials have no explicit long-range electrostatics. PET-MAD's energies favour large dipoles more than r²SCAN's do, so it probably exaggerates differences between layers. The slab's free faces can set its gap. The melt's height is fixed by an assumed volume for each oxide, which the added thickness mostly repeats.", "note": "This is one small glass. Its step scatters from glass to glass by 0.6 to 1.2 V, depending on the layer, so only the mean of many is a prediction. A state's shares are as our DFT code divides it among the atoms, and another division would give other shares.", "caution": "Some of these results are doubtful; see the notes after them.", "zero_of_the_shifts": "The blank only adds HfO₂ to HfO₂, which should shift nothing, yet its vacuum step lies 0.26 ± 0.05 V from that of the stack with no layer, for an unknown cause. So the zero of these shifts is unsure by about that much, and those from the blank were mostly more negative than the measured ones.", "threshold_shift_of_all_cells_V": {"mean": -0.388, "standard_error": 0.078, "cells": 128, "mean_from_the_stack_with_no_layer": -0.124}, "r2SCAN": {"vacuum_step_hafnia_less_silica_eV": -1.15, "slab_gap_eV": 4.307, "highest_filled_state_shares": {"O": 0.95, "Si": 0.02, "Hf": 0.01, "Mg": 0.02, "Dy": 0.01}, "lowest_empty_state_shares": {"O": 0.39, "Si": 0.0, "Hf": 0.61, "Mg": 0.0, "Dy": 0.0}, "threshold_shift_V": -0.08, "largest_force_left_eV_per_angstrom": 0.112, "dopants": {"Dy": {"effective_coordination_number": 4.81, "oxygen_bond_angstrom": 2.244, "share_of_its_oxygens_on_Si": 0.47, "share_of_its_oxygens_on_Hf": 0.47}, "Mg": {"effective_coordination_number": 3.9, "oxygen_bond_angstrom": 1.984, "share_of_its_oxygens_on_Si": 0.47, "share_of_its_oxygens_on_Hf": 0.6}}, "Si_O_Si_bridges": 42, "oxygens_on_one_Si": 12, "O_O_bonds": 0}, "structure_from_the_learned_potentials": {"cell_angstrom": [10.5, 10.5, 29.0], "elements": "O Si O O Si Si O O O O O Si O Si O Si O O Si O O O O Si Si O Si O Si O Si O O O Si Si O O Si O O O Si O Si O Si Si Si O O O Si Si O O O Si O O O O O O O Si O O O O O O O O O Hf Hf O O O O O O O O Hf O O O O O O O Hf O O O O O O Hf Hf O O O O Hf O Hf Hf O O O Hf Hf O O O O Hf O O O Hf O Hf O O O Hf Hf Hf O Hf O Hf O Hf Hf Hf Hf O O Hf Mg Dy O O O O Dy O Mg Dy O Dy Mg O O O O Mg", "tags": "100000110010011000101101101111001010101110010001001100001110001000001010212211122222122112221212211112211111122111121221112122222222221111221111111111111111111111", "positions_angstrom": [[8.525, 9.316, 9.854], [5.124, 1.172, 6.457], [5.323, 3.706, 8.794], [8.865, 1.651, 6.159], [7.66, 2.62, 6.678], [10.136, 1.412, 7.13], [5.458, 1.01, 12.915], [4.446, 0.234, 10.452], [8.237, 4.099, 6.426], [4.528, 6.225, 8.801], [0.832, 1.026, 12.724], [8.641, 9.618, 8.286], [7.549, 8.554, 5.435], [6.527, 0.702, 14.158], [2.296, 4.48, 12.807], [0.167, 6.698, 8.821], [8.772, 8.165, 7.584], [3.753, 8.69, 9.262], [3.172, 10.142, 9.625], [9.89, 0.076, 8.008], [9.216, 1.565, 10.534], [3.023, 2.242, 12.002], [0.75, 8.021, 8.024], [9.726, 7.465, 11.782], [1.783, 1.316, 11.418], [2.434, 0.303, 8.32], [7.34, 8.636, 10.733], [8.081, 7.554, 11.66], [3.432, 3.936, 11.778], [3.262, 4.317, 10.184], [5.025, 7.752, 8.845], [9.002, 6.321, 5.616], [6.274, 1.912, 10.533], [10.246, 2.674, 8.158], [6.276, 8.288, 14.799], [6.013, 2.256, 8.991], [6.923, 9.599, 14.041], [3.163, 4.462, 7.397], [10.171, 2.665, 9.855], [4.876, 4.282, 12.293], [6.826, 9.996, 11.453], [3.552, 1.296, 6.076], [1.809, 5.321, 7.095], [2.021, 7.369, 14.208], [9.44, 5.14, 6.644], [1.423, 5.681, 8.648], [2.34, 0.419, 6.71], [9.46, 4.511, 12.23], [8.935, 7.883, 5.976], [7.305, 10.165, 7.562], [2.072, 10.325, 10.813], [10.207, 3.689, 13.437], [4.047, 4.688, 8.789], [1.264, 8.144, 6.475], [5.156, 1.198, 8.094], [0.493, 4.634, 6.374], [6.178, 7.901, 9.948], [5.666, 0.678, 11.371], [1.192, 2.233, 10.243], [9.471, 5.82, 8.122], [0.996, 1.225, 6.305], [10.416, 8.448, 5.572], [7.923, 4.594, 12.494], [2.024, 6.709, 6.229], [6.22, 2.295, 5.966], [6.49, 9.203, 6.514], [7.465, 2.416, 8.282], [5.609, 8.139, 7.369], [10.343, 7.212, 10.304], [2.268, 9.375, 6.188], [9.899, 4.077, 10.687], [5.518, 10.246, 5.779], [4.324, 5.026, 23.515], [2.929, 5.131, 19.368], [6.809, 10.275, 21.748], [8.284, 3.275, 23.134], [9.472, 6.508, 19.508], [5.414, 8.48, 19.892], [7.986, 9.412, 19.006], [1.559, 3.272, 21.749], [4.326, 8.524, 23.512], [6.806, 3.276, 21.752], [9.531, 3.284, 21.547], [4.327, 1.525, 23.512], [2.562, 6.695, 17.333], [5.694, 5.026, 22.042], [4.284, 10.277, 21.555], [0.235, 1.714, 15.56], [5.506, 3.593, 17.794], [1.559, 6.772, 21.751], [1.884, 1.52, 23.562], [9.579, 1.527, 23.501], [8.446, 1.586, 18.981], [0.445, 5.022, 22.034], [0.416, 10.356, 17.891], [7.138, 8.526, 23.563], [1.884, 5.02, 23.564], [0.365, 1.595, 19.959], [2.849, 8.546, 19.194], [5.311, 10.008, 17.795], [1.385, 1.599, 17.256], [0.448, 8.521, 22.032], [4.28, 6.777, 21.556], [5.454, 5.081, 19.909], [4.785, 8.765, 15.347], [2.554, 3.144, 18.007], [4.081, 0.069, 16.262], [2.771, 1.488, 15.635], [6.598, 8.478, 18.079], [0.449, 1.521, 22.031], [7.139, 1.524, 23.562], [7.938, 6.926, 18.322], [7.233, 8.11, 16.127], [9.556, 10.466, 19.404], [4.246, 3.403, 19.28], [1.884, 8.523, 23.562], [10.476, 3.299, 17.675], [6.808, 6.775, 21.752], [1.561, 10.273, 21.746], [1.504, 4.926, 17.797], [8.213, 4.706, 19.397], [10.327, 8.276, 16.083], [9.577, 5.028, 23.508], [9.505, 3.129, 19.457], [9.579, 8.524, 23.503], [8.285, 6.773, 23.136], [4.279, 3.28, 21.557], [9.532, 6.776, 21.547], [7.137, 5.025, 23.565], [3.03, 3.271, 23.141], [8.285, 10.274, 23.132], [5.696, 1.524, 22.041], [9.535, 10.276, 21.547], [3.031, 10.271, 23.138], [0.04, 8.381, 19.707], [6.739, 5.103, 18.04], [3.056, 0.597, 18.046], [3.984, 6.81, 19.327], [3.031, 6.771, 23.141], [5.697, 8.526, 22.04], [4.163, 10.214, 19.452], [5.365, 6.722, 17.84], [0.04, 6.478, 17.806], [1.159, 8.359, 17.736], [3.315, 7.49, 15.652], [9.12, 0.493, 12.308], [10.126, 6.081, 12.582], [7.941, 1.455, 13.895], [0.295, 4.958, 19.861], [6.128, 6.963, 13.95], [0.921, 9.092, 14.495], [2.384, 9.229, 16.231], [6.274, 5.387, 12.888], [9.424, 3.464, 15.57], [5.676, 1.004, 15.468], [1.722, 2.687, 14.125], [1.229, 5.668, 13.884], [4.977, 1.557, 19.908], [10.125, 8.829, 12.561], [1.085, 4.562, 15.64], [8.057, 5.009, 16.431], [8.871, 6.952, 16.483]]}, "structure_after_r2SCAN": {"cell_angstrom": [10.5, 10.5, 29.0], "elements": "O Si O O Si Si O O O O O Si O Si O Si O O Si O O O O Si Si O Si O Si O Si O O O Si Si O O Si O O O Si O Si O Si Si Si O O O Si Si O O O Si O O O O O O O Si O O O O O O O O O Hf Hf O O O O O O O O Hf O O O O O O O Hf O O O O O O Hf Hf O O O O Hf O Hf Hf O O O Hf Hf O O O O Hf O O O Hf O Hf O O O Hf Hf Hf O Hf O Hf O Hf Hf Hf Hf O O Hf Mg Dy O O O O Dy O Mg Dy O Dy Mg O O O O Mg", "tags": "100000110010011000101101101111001010101110010001001100001110001000001010212211122222122112221212211112211111122111121221112122222222221111221111111111111111111111", "positions_angstrom": [[8.508, 9.322, 9.848], [5.124, 1.172, 6.457], [5.323, 3.706, 8.794], [8.865, 1.651, 6.159], [7.66, 2.62, 6.678], [10.136, 1.412, 7.13], [5.381, 1.043, 12.862], [4.418, 0.267, 10.421], [8.237, 4.099, 6.426], [4.528, 6.225, 8.801], [0.775, 0.923, 12.638], [8.641, 9.618, 8.286], [7.549, 8.554, 5.435], [6.384, 0.758, 14.14], [2.089, 4.421, 12.642], [0.167, 6.698, 8.821], [8.772, 8.165, 7.584], [3.753, 8.69, 9.262], [3.166, 10.129, 9.61], [9.89, 0.076, 8.008], [9.187, 1.56, 10.571], [2.952, 2.193, 11.963], [0.75, 8.021, 8.024], [9.672, 7.417, 11.761], [1.742, 1.246, 11.364], [2.434, 0.303, 8.32], [7.328, 8.646, 10.728], [8.046, 7.512, 11.601], [3.314, 3.888, 11.728], [3.224, 4.272, 10.134], [5.025, 7.752, 8.845], [9.002, 6.321, 5.616], [6.275, 1.917, 10.528], [10.246, 2.674, 8.158], [6.171, 8.315, 14.524], [6.013, 2.256, 8.991], [6.895, 9.699, 13.979], [3.163, 4.462, 7.397], [10.135, 2.64, 9.837], [4.72, 4.26, 12.32], [6.795, 10.003, 11.436], [3.552, 1.296, 6.076], [1.809, 5.321, 7.095], [2.047, 7.341, 13.964], [9.44, 5.14, 6.644], [1.423, 5.681, 8.648], [2.34, 0.419, 6.71], [9.331, 4.455, 12.098], [8.935, 7.883, 5.976], [7.305, 10.165, 7.562], [2.058, 10.258, 10.784], [9.947, 3.436, 13.224], [4.047, 4.688, 8.789], [1.264, 8.144, 6.475], [5.156, 1.198, 8.094], [0.493, 4.634, 6.374], [6.166, 7.912, 9.943], [5.643, 0.682, 11.338], [1.148, 2.18, 10.212], [9.471, 5.82, 8.122], [0.996, 1.225, 6.305], [10.416, 8.448, 5.572], [7.787, 4.583, 12.283], [2.024, 6.709, 6.229], [6.22, 2.295, 5.966], [6.49, 9.203, 6.514], [7.465, 2.416, 8.282], [5.609, 8.139, 7.369], [10.344, 7.192, 10.305], [2.268, 9.375, 6.188], [9.849, 4.085, 10.575], [5.518, 10.246, 5.779], [4.049, 4.773, 23.156], [2.681, 4.878, 19.061], [6.533, 10.021, 21.389], [8.008, 3.022, 22.776], [9.2, 6.25, 19.15], [5.162, 8.197, 19.55], [7.738, 9.122, 18.788], [1.283, 3.018, 21.39], [4.051, 8.27, 23.153], [6.53, 3.023, 21.393], [9.256, 3.03, 21.188], [4.051, 1.272, 23.153], [2.355, 6.474, 17.08], [5.418, 4.773, 21.683], [4.008, 10.024, 21.196], [-0.024, 1.48, 15.27], [5.205, 3.388, 17.403], [1.283, 6.518, 21.392], [1.609, 1.266, 23.203], [9.303, 1.274, 23.142], [8.237, 1.319, 18.512], [0.17, 4.769, 21.675], [0.172, 10.088, 17.545], [6.863, 8.273, 23.204], [1.608, 4.766, 23.205], [0.108, 1.353, 19.584], [2.609, 8.317, 18.908], [5.097, 9.795, 17.524], [1.09, 1.369, 16.998], [0.173, 8.268, 21.673], [4.005, 6.524, 21.198], [5.204, 4.857, 19.528], [4.661, 8.752, 15.033], [2.293, 2.912, 17.685], [3.885, -0.043, 16.038], [2.486, 1.237, 15.364], [6.366, 8.249, 17.787], [0.173, 1.268, 21.672], [6.864, 1.271, 23.203], [7.671, 6.678, 17.974], [7.076, 7.975, 15.844], [9.308, 10.212, 19.047], [3.999, 3.158, 18.924], [1.609, 8.27, 23.204], [10.212, 3.091, 17.318], [6.532, 6.521, 21.394], [1.286, 10.019, 21.387], [1.262, 4.694, 17.482], [7.943, 4.44, 18.987], [10.226, 8.035, 15.723], [9.302, 4.774, 23.149], [9.23, 2.885, 19.088], [9.303, 8.27, 23.144], [8.009, 6.52, 22.777], [4.003, 3.027, 21.198], [9.256, 6.523, 21.188], [6.861, 4.771, 23.206], [2.754, 3.018, 22.782], [8.009, 10.02, 22.774], [5.42, 1.271, 21.682], [9.259, 10.022, 21.188], [2.756, 10.018, 22.779], [-0.198, 8.122, 19.359], [6.46, 4.887, 17.648], [2.811, 0.432, 17.803], [3.728, 6.561, 18.968], [2.755, 6.518, 22.782], [5.421, 8.272, 21.681], [3.916, 9.975, 19.135], [5.092, 6.521, 17.418], [-0.216, 6.24, 17.463], [0.947, 8.104, 17.455], [3.273, 7.362, 15.476], [9.086, 0.569, 12.393], [10.014, 5.996, 12.553], [7.775, 1.598, 13.97], [0.015, 4.7, 19.51], [6.045, 7.088, 13.544], [0.921, 9.057, 14.308], [2.288, 9.019, 16.083], [6.158, 5.402, 12.683], [8.992, 3.11, 15.239], [5.49, 1.008, 15.417], [1.532, 2.662, 14.002], [1.186, 5.677, 13.777], [4.767, 1.324, 19.572], [10.044, 8.801, 12.509], [1.027, 4.412, 15.382], [7.776, 4.802, 16.053], [8.682, 6.75, 16.125]]}, "notes_on_the_results": {"known_limit": "Where our DFT code holds a lanthanide's 4f shell in the core, it uses pslibrary's PAW files with an added f projector. That projector was set by agreement with VASP, so a repeat in VASP isn't wholly independent. "}, "run_times": ["melt and quench of 2 cells with the learned potential PET-MAD, 64 runs (162 atoms): 2,444 to 7,464 s each on 4 vCPUs (AMD EPYC, Intel Xeon).", "r²SCAN relaxation in our DFT code, 128 runs (162 atoms): 111 to 1,557 s each on 16 vCPUs (AMD EPYC, Intel Xeon).", "HSE06 single point in our DFT code, 4 runs (162 atoms): 434 to 1,188 s each on 16 vCPUs (AMD EPYC, Intel Xeon)."]}